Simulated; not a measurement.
{"formula": "K3Mo2O6F3", "space_group": "P6_3/mmc", "property": "spin–orbit splittings at the band edges", "method": {"name": "r²SCAN with spin–orbit coupling", "program": "dft", "known_error": "In our tests on 11 semiconductors with no atom heavier than tellurium, r²SCAN's split-off energies were typically 5% under the measured ones (in Carrier and Wei, arXiv:cond-mat/0403409), while its gaps are usually too narrow, and its spin splittings have had only one test against measurement (Sakano et al., arXiv:1205.3005)."}, "notes": ["The bands, and so the gap, were made self-consistent with spin–orbit coupling, with no atom moved.", "The crystal has an inversion, which with time reversal keeps every level twofold, so no band's spins are split.", "The remaining notes are on the crystal's structure and ground state.", "In a wide-gap oxide of Ti, V, Nb, Ta, Mo or W, the gap in r²SCAN is typically 0 to 15% below the measured edge of absorption, by our tests."], "structure": {"cell": {"a": 5.892, "c": 14.841}, "sites": [["K", "2c", "1/3", "2/3", 0.25], ["K", "4f", "1/3", "2/3", 0.5498], ["Mo", "4e", 0, 0, 0.1387], ["O", "12k", 0.1565, 0.313, 0.093], ["F", "6h", 0.8605, 0.721, 0.25]], "relaxed_in": "r²SCAN", "starting_structure": "a guess, made by putting other elements into another crystal's structure, and relaxing or resizing it with learned potentials"}, "values": {"r²SCAN_gap_without_the_coupling_eV": 4.24, "r²SCAN_gap_with_the_coupling_eV": 4.23, "valence_top_at": "Γ", "conduction_bottom_at": "Γ", "valence_spin_splitting_meV": 0, "valence_spin_splitting_coefficient_α_eV_Å": 0, "conduction_spin_splitting_meV": 0, "conduction_spin_splitting_coefficient_α_eV_Å": 0}, "ground_state": {"method": "r²SCAN", "program": "dft", "energy_above_hull_meV_per_atom": 0, "magnetic_order": "none"}, "notes_on_the_results": {"notes": ["Without the coupling, neither edge is a threefold level that lies clear of the other bands, so no split-off energy is given."]}, "run_times": {"this_property": ["r²SCAN+SOC single point with band energies (28 atoms, 32 k-points, with a search for the band edges over many further k-points): 18 s on 16 vCPUs (Intel Xeon)."]}}